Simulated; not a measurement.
{"formula": "Pd7P3", "space_group": "R-3", "property": "surface energy and work function", "of": {"face": "(3 2 -5 1)", "termination": "Pd (out of Pd2P2), with PdP2 (out of Pd2P2) at 1.16 Å and P at 1.37 Å beneath it as cut"}, "method": {"name": "r²SCAN on a slab", "program": "dft"}, "notes": ["The cut isn't flat, but goes round some atoms.", "The cut breaks 28.3 Pd–Pd (2.76 to 3.09 Å) and 15.3 Pd–P (2.30 to 2.75 Å) bonds per nm², for the two new faces together.", "The slab is bare and stoichiometric. A learned potential (PET-OMat) chose its cut and starting positions, from which r²SCAN relaxed it."], "caution": "Some of these results are doubtful; see the notes after them.", "values": {"surface_energy_J_per_m2": null, "work_function_eV": null}, "structure": {"cell": {"a": 11.984, "c": 7.126}, "sites": [["Pd", "6c", 0, 0, 0.1989], ["Pd", "18f", 0.0307, 0.2364, 0.3818], ["Pd", "18f", 0.072, 0.5736, 0.6516], ["P", "18f", 0.0089, 0.1931, 0.7177]], "relaxed_in": "r²SCAN", "starting_structure": "a calculated one from the Materials Project", "slab": {"atoms": 100, "thickness_A": 11.3, "surface_cell": {"a": 7.32, "b": 18.01, "gamma": 83.2}}}, "ground_state": {"method": "r²SCAN", "program": "dft", "energy_above_hull_meV_per_atom": 5, "magnetic_order": "none"}, "notes_on_the_results": {"notes": ["More than 3.5 Å below the face, neighbouring atoms move 0.5 Å against each other as the slab relaxes, so it may no longer be a piece of this crystal. So its figures are unreliable, and none is given as a value.", "The remaining notes are on the crystal's structure and ground state.", "The crystal's relaxation began in space group R3 with 20 atoms in the primitive cell, and ended within 0.03 Å of the higher symmetry of space group R-3."], "on_the_method": {"known_error": "None applies, since it gives no value."}}, "run_times": {"this_property": ["The learned potential PET-OMat, first guess at the structure, which DFT may not use (20 atoms): 8 s on 4 vCPUs (AMD EPYC).", "The learned potential PET-OMat, screening and relaxations of candidate slabs, 5 runs: from 93 s (at most 112 atoms, 1 face) to 5.4 min (at most 112 atoms, 14 faces) on 16 vCPUs (AMD EPYC), summing to 13 min.", "r²SCAN relaxation in a fixed cell, 6 runs (cell with vacuum): from 1.9 min (40 atoms, 30 k-points, 5 steps) to 9.3 min (100 atoms, 10 k-points, 9 steps) on 16 vCPUs (Intel Xeon), summing to 26 min.", "r²SCAN single point, 9 runs: from 78 s (40 atoms, 64 k-points, cell with vacuum) to 8.2 min (100 atoms, 24 k-points, cell with vacuum) on 16 vCPUs, summing to 33 min.", "Together these used 19 vCPU-hours.", "These runs were for 6 cuts of its faces together."]}}